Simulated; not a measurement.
{"formula": "YMnS3", "space_group": "Pnma", "property": "electric field gradients and quadrupole couplings", "method": {"name": "r²SCAN", "program": "dft", "known_error": "In our tests on 74 crystals, none a known magnet or with a U, 83 quadrupole couplings lay typically 10% from the measured ones, but small ones can be far off, and in four salts with nearly degenerate d orbitals Fe's Mössbauer splittings were mostly 1.6 to 3 times too large."}, "notes": ["The gradients are for atoms at rest. Vzz is the tensor's principal value of largest size. A coupling is the size of eQVzz/h, for the isotope's tabulated quadrupole moment Q (Stone, IAEA, INDC(NDS)-0833, 2021). A site's number counts its element's sites in the structure's order.", "The gradients are those of the magnetic state, whose order, uneven filling of the orbitals or slight distortion can give a site a gradient or an asymmetry that the structure's symmetry forbids. Where it makes a site's atoms differ, the largest is given. An NQR line leaves out the hyperfine field of that order, which would split it.", "The remaining notes are on the crystal's structure and ground state.", "Without a U, r²SCAN can turn an insulating sulfide or selenide with moments into a metal, as r²SCAN did GaV₄S₈ in our tests, though most such metals had no gap in HSE06 either.", "r²SCAN can give a metal moments that are too large, or that the real one lacks, and can choose the wrong order."], "caution": "Some of these results are doubtful; see the notes after them.", "structure": {"cell": {"a": 7.717, "b": 3.794, "c": 12.698}, "sites": [["Y", "4c", 0.085, 0.25, 0.1686], ["Mn", "4c", 0.3463, 0.25, 0.9491], ["S", "4c", 0.2004, 0.25, 0.7881], ["S", "4c", 0.3465, 0.25, 0.5118], ["S", "4c", 0.4767, 0.25, 0.1138]], "relaxed_in": "r²SCAN", "starting_structure": "a calculated one from the Alexandria database"}, "values": {"sites": {"Y": {"Vzz_1e21_V_per_m2": -2.21, "asymmetry": 0.97}, "Mn": {"Vzz_1e21_V_per_m2": 1.02, "asymmetry": 0.58, "Vzz_axis": "at 42° to its shortest bond (to S)", "isotope": "55Mn", "quadrupole_coupling_size_MHz": 8.15, "highest_NQR_line_MHz": 2.31}, "S1": {"Vzz_1e21_V_per_m2": -4.29, "asymmetry": 0.83, "isotope": "33S", "quadrupole_coupling_size_MHz": 7.2, "highest_NQR_line_MHz": 3.99}, "S2": {"Vzz_1e21_V_per_m2": -3.47, "asymmetry": 0.72, "isotope": "33S", "quadrupole_coupling_size_MHz": 5.82, "highest_NQR_line_MHz": 3.15}, "S3": {"Vzz_1e21_V_per_m2": -1.67, "asymmetry": 0.2, "isotope": "33S", "quadrupole_coupling_size_MHz": 2.79, "highest_NQR_line_MHz": 1.41}}}, "ground_state": {"method": "r²SCAN", "program": "dft", "energy_above_hull_meV_per_atom": 82, "magnetic_order": "antiferromagnetic", "kind_of_order_is_decided_in_this_method": false}, "notes_on_the_results": {"notes": ["By Löwdin's projections, Mn's d orbitals hold 5.37 electrons, and dxy + dx²−y² − (dxz + dyz)/2 − dz² is +0.06, with z along the axis of Vzz. These counts move charge from anions to cations, so they compare only between sites with like neighbours, and to about 0.03 electron. A positive imbalance makes Vzz more positive, but uneven p orbitals, which aren't counted, often outweigh it.", "At Y, S1, S2 and S3, a coarser mesh of k-points may change the gradient by up to a quarter, or by 0.04 × 10²¹ V/m² where it is small.", "Where the asymmetry is near 1, Vzz's sign and axis say little.", "The remaining notes are on the crystal's structure and ground state.", "Another structure of this formula, one from Alexandria in space group Pnma too but with its atoms arranged differently, lies 67 meV per atom below the crystal.", "The magnetic order is undecided, since the lowest states are too close to rank with confidence.", "Against the structure on which the magnetic orders were first compared, the lowest one's relaxation shifts atoms by up to 0.05 Å."]}, "run_times": {"this_property": ["r²SCAN single point with electric field gradients, 2 runs (20 atoms, spin-polarised): 48 s (240 k-points) and 1.8 min (520 k-points) on 16 vCPUs (AMD EPYC).", "r²SCAN single point (20 atoms, 264 k-points, spin-polarised): 99 s on 16 vCPUs (AMD EPYC).", "Together these used 67 vCPU-minutes."]}}